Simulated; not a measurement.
{"formula": "K3ScS3", "space_group": "C2/m", "property": "orbital make-up of the electronic states", "method": {"name": "r²SCAN+rVV10, with Löwdin's projections of the states", "program": "our DFT code", "known_error": "In our tests on 61 crystals, our DFT code and VASP agreed within 0.05 eV on a centre and 1 point on a share nine times in ten, but another choice of orbitals often changes a share by 10 to 60% of itself, and typically moves a centre by 0.1 eV, or by 0.3 for an early metal's d and 0.7 for a metal's p."}, "notes": ["Our DFT code projects the states on free atoms' orbitals, made orthogonal by Löwdin's method, and our own script averages over energy, so counts and shares are approximate.", "A shell's centre is the mean energy of the middle 80% of its filled states, over all its element's atoms, and its marks are the means around their 10% and 90% points. Its count includes its share of the bonds, so a formally empty shell has one too.", "Energies are from the valence-band top, and states are counted down to −17 eV. A shell may have gaps between its marks, so its centre is a mean and needn't be a level. Weight in a distant band can pull a mark far out, and the centre too.", "The shares of the highest filled and the lowest empty state are means over any states that are degenerate with them. Those within 0.3 eV can differ, since a flatter band nearby can outweigh that state.", "The rest of the states lies in shells that aren't named, such as most elements' outer s, or in no orbital, as between the atoms. Most metals' empty p shells aren't projected on, so their neighbours' counts and shares take in part of that weight.", "The d shell of Sc is wide enough to take in part of the neighbours' states, so its weight in the filled states can be too high.", "The remaining notes are on the crystal's structure and ground state.", "The gap in r²SCAN+rVV10 is typically 20 to 30% too narrow, by our tests."], "values": {"filled_shells": {"K 3p": {"electrons_per_atom": 6.0, "centre_eV": -12.82, "lower_mark_eV": -13.2, "upper_mark_eV": -12.6}, "Sc 3d": {"electrons_per_atom": 1.7, "centre_eV": null, "lower_mark_eV": null, "upper_mark_eV": -0.6}, "S 3p": {"electrons_per_atom": 5.1, "centre_eV": -0.93, "lower_mark_eV": -1.9, "upper_mark_eV": -0.2}}, "shares_within_0.3_eV_of_the_valence_band_top_percent": {"S 3p": 96, "Sc 3d": 1, "the rest": 3}, "shares_within_0.3_eV_of_the_conduction_band_bottom_percent": {"Sc 3d": 71, "S 3p": 3, "the rest": 26}, "shares_of_the_highest_filled_state_percent": {"S 3p": 97, "the rest": 3}, "shares_of_the_lowest_empty_state_percent": {"Sc 3d": 69, "S 3p": 3, "the rest": 28}}, "structure": {"cell": {"a": 8.6, "b": 13.129, "c": 7.63, "beta": 100.06}, "sites": [["K", "4g", 0, 0.179, 0], ["K", "4h", 0, 0.2495, 0.5], ["K", "4i", 0.3863, 0, 0.1361], ["Sc", "4i", 0.177, 0, 0.6426], ["S", "4i", 0.1007, 0, 0.3124], ["S", "8j", 0.1938, 0.3511, 0.2259]], "relaxed_in": "r²SCAN+rVV10", "starting_structure": "a calculated one from the Alexandria database"}, "ground_state": {"method": "r²SCAN+rVV10", "program": "our DFT code", "energy_above_hull_meV_per_atom": 28, "magnetic_order": "none"}, "notes_on_the_results": {"notes": ["Part of Sc 3d lies far down, among the s bands, which pull its lower mark down to −7.3 eV, and can pull its centre too, which comes out at −1.38 eV, so neither is given as a value.", "The highest energy at which K 3p holds most of the states is −12.53 eV, and the next band begins 1.20 eV above that."]}, "run_times": {"this_property": ["Our DFT code, r²SCAN+rVV10 single point with density of states (14 atoms, 4×4×4 k-mesh, 8×8×8 k-mesh for the density of states): 26 s on 16 vCPUs (AMD EPYC)."]}}